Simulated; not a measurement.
{"property": "XPS core-level shifts at a defect", "host": "wurtzite AlN", "formula": "AlN", "space_group": "P6_3mc", "defect": "Mg on a site of Al next to Sc on a site of Al", "symbol": "Mg_Al–Sc_Al(-1)", "charge": -1, "series": ["Core-level shifts of Mg in wurtzite AlN", "Core-level shifts of Sc in wurtzite AlN", "Core-level shifts of the host's atoms around a guest on a site of Al next to Sc on a site of Al in wurtzite AlN"], "method": "Every value is calculated by DFT, and not measured, in the plane-wave PAW program VASP 6.6.1. The cell has 160 sites, on a lattice from r²SCAN in our DFT code, with one mean-value k-point, a cutoff of 410 eV and the PAW files Al_GW, Mg_GW, N and Sc_sv. The start is the lowest state of this charge in an earlier search of many sites, shapes and spins, in r²SCAN and HSE06. Its relaxation is in the meta-GGA r²SCAN, as a closed shell. That state's bonds, charges and core levels are used to choose at most three atoms, within 5.5 Å of the defect. On that structure, r²SCAN, the screened hybrid HSE06 and the GGA PBEsol give each one's binding energy as the difference of two total energies (ΔSCF), without and with a whole core hole. Its electron leaves the cell, the valence electrons relax, and the atoms and the other core electrons are held. The hole has no spin, and there is no spin–orbit coupling. Such an energy holds a constant of the PAW file, so only its shift is given, from a reference in the same supercell. Our own code aligns each cell with the perfect one by its far atoms' core levels, and takes out the potential of a charged defect's images, as Kumagai and Oba's point charges (Phys. Rev. B 89, 195205) in the crystal's calculated static permittivity. Bader charges are from critic2, with the smooth valence density summed in the whole density's basins, so they can differ from all-electron ones. The warm-ups start from neutral atoms' density, which in a charged cell draws a harmless warning from VASP's mixer (BRMIX).", "definitions": "A positive shift is to a higher binding energy. It's that between two peaks of one sample, with one Fermi level, in the limit of few defects. A defect that moves the Fermi level also moves all the peaks together, which isn't counted. A charged defect's own potential is counted, with no screening by free carriers or by a nearby defect of the other sign. The initial-state part is from the Kohn–Sham core level in the ground state, and the screening part is the rest, which is negative where the electrons screen the hole better than at the reference. The final state is the one that an SCF with a closed shell reached, and there are no satellites, widths or intensities. Few atoms lie beside a dilute defect, so a shift doesn't show that its peak could be seen. A small v is a vacancy.", "lab_check": "This method missed its lab check, whose mark was a mean miss of 25%. On 36 shifts of a host's atom with one or two known bonds changed, r²SCAN's mean miss was 0.63 eV, or 56% of the measured shifts' mean size (59% in HSE06 and 52% in PBEsol). Of the 34 that were measured at 0.3 eV or more, it gave 33 the right sign and 1 almost no shift, but it gave the smaller shift of Si–H in silicon the wrong sign. All are lines of O, C, Si, Ge or As, so no metal's line was checked, and none was measured at a lone defect in a bulk crystal. They are of the same bond at a surface, at an interface or in a film, where its strain, screening and charge differ. Our shift was too large in 13 of the 14 where our defect was charged (mostly O–H), and too small in 15 of the 22 where it was neutral. On 6 shifts between two forms of a guest, mostly in heavily doped or implanted samples, r²SCAN's mean miss was 2.55 eV (89%), with every sign right. Most of that miss is from two shifts in SiO₂ between forms of opposite charge, which it made about 2.5 times too large.", "known_error": "In our tests in r²SCAN, a cell about twice as large moved 35 shifts at 16 charged defects by a mean 0.02 eV (1.5% of their mean size) and at most 0.08, and 12 shifts at 6 neutral ones by a mean 0.04 eV (6%) and at most 0.15, at a deep defect in silicon. A cutoff of 600 eV with harder PAW files for the light elements moved 20 shifts by a mean 0.01 eV (0.7%). Like atoms' core levels in the perfect cells differ by up to 0.04 eV, and mostly by under 0.01, so a shift of under 0.1 eV means little. Searching 61 defects again, with three times the random moves, found a lower state at 7 of their 183 stable charges (4%).", "notes": ["In our test on one pair of gas molecules, the frozen core of this PAW file for Mg made the Mg 2p shift 13% larger than all-electron ΔSCF's in PySCF."], "lines": [{"line": "Mg 2p", "atom": "Mg1", "which": "the defect's own Mg", "neighbours_in_r²SCAN": "4 N at 2.01 to 2.04 Å", "Bader_charge_in_r²SCAN_e": 1.61, "against": "the line of Mg_Al(-1) in the same crystal", "shift_eV": {"r²SCAN": 0.02, "HSE06": 0.02, "PBEsol": 0.02}, "agreement_between_methods": "The three methods agree that it's within 0.1 eV of zero. They span 0.00 eV.", "parts_in_r²SCAN_eV": {"initial_state": 0.05, "screening": -0.03}, "alignment_and_images_included_in_r²SCAN_eV": 0.01, "reference_sites_in_r²SCAN": [{"neighbours": "4 N at 2.02 to 2.05 Å", "Bader_charge_e": 1.61}]}, {"line": "Sc 2p", "atom": "Sc2", "which": "the defect's own Sc", "neighbours_in_r²SCAN": "4 N at 2.00 to 2.09 Å", "Bader_charge_in_r²SCAN_e": 1.83, "against": "the line of Sc_Al(0) in the same crystal", "shift_eV": {"r²SCAN": -0.66, "HSE06": -0.67, "PBEsol": -0.64}, "agreement_between_methods": "The three methods agree on the sign. They span 0.03 eV, or 5% of their mean size.", "parts_in_r²SCAN_eV": {"initial_state": -0.66, "screening": 0.0}, "alignment_and_images_included_in_r²SCAN_eV": -0.43, "reference_sites_in_r²SCAN": [{"neighbours": "4 N at 2.04 to 2.08 Å", "Bader_charge_e": 1.85}]}, {"line": "N 1s", "atom": "N3", "which": "the N whose bonds the defect changes most, or one of several such, which is on or near a site of its own, 2.0 Å from the nearest part of the defect", "neighbours_in_r²SCAN": "2 Al at 1.83 Å, 1 Sc at 2.00 Å and 1 Mg at 2.04 Å", "Bader_charge_in_r²SCAN_e": -2.2, "against": "the line of N in the perfect crystal", "shift_eV": {"r²SCAN": -1.44, "HSE06": -1.45, "PBEsol": -1.37}, "agreement_between_methods": "The three methods agree on the sign. They span 0.08 eV, or 6% of their mean size.", "parts_in_r²SCAN_eV": {"initial_state": -1.24, "screening": -0.2}, "alignment_and_images_included_in_r²SCAN_eV": -0.42, "reference_sites_in_r²SCAN": [{"neighbours": "4 Al at 1.89 to 1.90 Å", "Bader_charge_e": -2.4}]}], "structure_in_r²SCAN": {"shape": "One Mg lies on a 4-fold site of Al, with 4 N at 2.01 to 2.04 Å. One Sc lies on a 4-fold site of Al, with 4 N at 2.00 to 2.09 Å. Those two atoms are 3.07 Å apart.", "largest_force_eV_per_Å": 0.03, "nearest_and_most_shifted_atoms": {"columns": "atom, x, y and z (Å from the defect's middle), Bader charge (e), and initial-state shift (eV; Al 2p, Mg 2p, N 1s and Sc 2p) from its own site in the perfect crystal, or for one of the defect's own atoms from its reference", "rows": ["Mg1 0.796 0.462 -1.225 +1.61 +0.05", "Sc2 -0.796 -0.462 1.225 +1.83 -0.66", "N3 0.892 0.517 0.809 -2.20 -1.24", "N4 2.439 -0.532 -1.818 -2.37 -1.19", "N5 0.764 2.385 -1.817 -2.37 -1.17", "N6 -0.908 -0.526 -1.745 -2.37 -0.86", "N7 -2.500 0.535 0.664 -2.26 -0.74", "N8 -0.789 -2.439 0.661 -2.27 -0.75", "N9 -0.800 -0.462 3.319 -2.27 -0.55", "N10 0.758 0.440 -4.229 -2.41 -0.30", "Al11 0.764 2.260 -3.662 +2.40 -0.55", "Al12 2.334 -0.470 -3.662 +2.40 -0.57", "Al13 -0.805 -0.465 -3.624 +2.39 -0.39", "Al14 -2.393 0.453 -1.213 +2.40 -0.66", "Al15 -0.808 -2.303 -1.214 +2.40 -0.65", "Al16 3.878 0.425 -1.186 +2.40 -0.62"]}, "references": {"Mg_Al(-1)": "One Mg lies on a 4-fold site of Al, with 4 N at 2.02 to 2.05 Å.", "Sc_Al(0)": "One Sc lies on a 4-fold site of Al, with 4 N at 2.04 to 2.08 Å."}, "primitive_cell_Å": ["3.1071 0.0000 0.0000", "-1.5536 2.6908 0.0000", "0.0000 0.0000 4.9789"], "supercell_matrix": [[-4, 0, 0], [1, -2, 2], [2, 5, 0]], "nearest_image_Å": 12.4}, "run_times": ["r²SCAN relaxation in VASP, with core levels and a triplet's single point, 3 runs (160 atoms): 415 to 864 s each on 16 vCPUs (AMD EPYC, Intel Xeon).", "r²SCAN relaxation of the perfect cell in VASP, with core levels (160 atoms): 205 s on 16 vCPUs (AMD EPYC).", "r²SCAN single point in VASP, and its Bader charges in critic2, 4 runs (160 atoms): 176 to 282 s each on 16 vCPUs (AMD EPYC, Intel Xeon).", "r²SCAN single points without a core hole and with each, in VASP, from a semilocal warm-up, 4 runs (160 atoms): 313 to 1,649 s each on 16 vCPUs (AMD EPYC).", "HSE06 single point without a core hole, in VASP, from a semilocal warm-up, 4 runs (160 atoms): 527 to 629 s each on 16 vCPUs (AMD EPYC, Intel Xeon).", "HSE06 single point with a core hole, in VASP, from a semilocal warm-up, 6 runs (160 atoms): 400 to 1,032 s each on 16 vCPUs (AMD EPYC, Intel Xeon).", "PBEsol single points without a core hole and with each, in VASP, from a semilocal warm-up, 4 runs (160 atoms): 100 to 436 s each on 16 vCPUs (AMD EPYC, Intel Xeon).", "PBEsol single point without a core hole, in VASP, from a semilocal warm-up (160 atoms): 59 s on 16 vCPUs (Intel Xeon)."]}